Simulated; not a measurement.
{"formula": "AgAlO2", "space_group": "Pna2_1", "property": "piezoelectric response", "method": {"name": "r²SCAN, from the Berry phases and stresses of strained cells, the Born charges and the vibrations at Γ, at 0 K", "program": "dft", "known_error": "In our tests of r²SCAN on three crystals like wurtzite, d₃₃ was 2 to 20% from the measured one, and a soft crystal's coefficients, or those whose electrons' and atoms' parts largely cancel, can be much further off."}, "notes": ["The coefficients are the independent ones of one domain, in Voigt's notation, with x along a and y in the plane of a and b. e is for a held strain, and d for a free crystal.", "The remaining notes are on the crystal's structure and ground state.", "A real form can lie above another if it is made at high pressure or temperature. DFT can also misrank two forms, as r²SCAN puts rutile above anatase, and hcp Co above bcc.", "r²SCAN puts Cu's and Ag's filled d levels too high, so such a compound's gap is typically 0.8 to 1.5 eV too narrow, and can close."], "values": {"largest_longitudinal_e_C_per_m2": 0.58, "largest_longitudinal_d_pC_per_N": 7.9, "largest_shear_d_pC_per_N": 11.7, "size_of_hydrostatic_d_pC_per_N": 1.1, "largest_longitudinal_g_mV_m_per_N": 90.1, "largest_thickness_coupling_k2_percent": 2.1, "largest_shear_thickness_coupling_k2_percent": 6.5, "largest_clamped_film_e31f_C_per_m2": 0.71, "largest_harvesting_figure_GPa": 7.1, "e_C_per_m2": {"e15": -0.06, "e24": -0.42, "e31": -0.3, "e32": -0.3, "e33": 0.58}, "d_pC_per_N": {"d15": -2.6, "d24": -11.2, "d31": -5.0, "d32": -4.0, "d33": 7.9}, "elastic_constants_GPa": {"C11": 137, "C12": 94.1, "C13": 96.0, "C22": 188, "C23": 116, "C33": 192, "C44": 37.4, "C55": 24.5, "C66": 31.0}}, "structure": {"cell": {"a": 5.394, "b": 6.969, "c": 5.418}, "sites": [["Ag", "4a", 0.0534, 0.1351, 0], ["Al", "4a", 0.0644, 0.6246, -0.0004], ["O", "4a", 0.0313, 0.5682, 0.3142], ["O", "4a", 0.1216, 0.1735, 0.4353]], "relaxed_in": "r²SCAN", "starting_structure": "a measured one from the Crystallography Open Database"}, "ground_state": {"method": "r²SCAN", "program": "dft", "energy_above_hull_meV_per_atom": 83, "magnetic_order": "none"}, "notes_on_the_results": {"notes": ["The longitudinal e is largest in size along c, at +0.58 C/m². Of that, −0.49 comes from the electrons with the atoms held, and +1.07 from the atoms' shifts.", "A plate's most nearly longitudinal thickness vibration has a coupling k² of up to 2.1%, with the plate's normal along c. Along it, the static permittivity with the cell held is 9.1, and the stiffness against stretching is 192 GPa. A shear thickness vibration's k² is up to 6.5%, with the normal along b.", "In a film that its substrate holds in the plane, the transverse coefficient e₃₁,f, which is the charge on its faces for a stretch in the plane, is up to 0.71 C/m² in size, with the film's normal along (x, y, z) = (0.00, 0.86, 0.50). The harvesting figure e₃₁,f²/ε is up to 7.1 GPa, with the normal along (x, y, z) = (0.00, 0.87, 0.50), where the film's relative permittivity is 8.1.", "In size, the largest longitudinal d is 7.9 pC/N, along c. The largest voltage coefficient g of a plate with electrodes on its faces, which is d over the free crystal's permittivity, both along its normal, is 90.1 mV m/N, along c. The largest shear coefficient of any cut is 11.7 pC/N in size, with the field along (x, y, z) = (0.00, 0.50, 0.86), and the shear in a plane that contains the field. The hydrostatic coefficient, which is the polarisation that an equal pressure on all sides gives, is 1.1 pC/N in size. For a field along the polar axis, in whichever sense gives the larger result, the least of the three principal strain coefficients is −5.0 pC/N.", "The remaining notes are on the crystal's structure and ground state.", "The crystal lies 83 meV per atom above another structure of this formula, a measured one (COD 1509232) in space group P6_3/mmc."]}, "run_times": {"this_property": ["r²SCAN DFPT Γ-point phonons, permittivity and Born charges with their ground state (16 atoms, 96 k-points, 384-point k-mesh for the field's response in a reduced basis): 14 min on 16 vCPUs (AMD EPYC).", "r²SCAN single point with Berry-phase polarisation, 4 runs (16 atoms, 180 k-points): 28 to 36 s each on 4 vCPUs (AMD EPYC), summing to 2.2 min.", "r²SCAN single point with Berry-phase polarisation, 3 runs (16 atoms, 180 k-points): 14 to 32 s each on 16 vCPUs (AMD EPYC), summing to 62 s.", "Together these used 4.3 vCPU-hours."]}}